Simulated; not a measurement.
{"formula": "Rh2Bi3", "space_group": "P6_3/mmc", "property": "Bader charges", "method": {"name": "r²SCAN, with Bader's analysis of the density", "program": "our DFT code", "known_error": "In our tests on over 100 crystals, our DFT code's and VASP's mean charges of an element differed by 0.01 e in the median, and by about 0.3 e at most, in perchlorates, where our DFT code's match a calculation with all the electrons."}, "notes": ["Sites are numbered by element in the order of the structure's list, and are given only where an element's atoms differ by 0.05 e or more.", "A Bader charge is not an oxidation state: in a salt it's usually smaller, and in an alloy it also counts how the atoms share the space.", "Our own script averages the atoms' charges, and gives any maximum of the density on a bond between two like atoms of a non-metal or metalloid to those atoms.", "Electrons between the atoms, as in an electride, count as an atom's unless the density has a maximum there.", "The values leave out spin–orbit coupling."], "caution": "The crystal's structure or ground state is in some doubt; see the notes after the results.", "values": {"mean_charges_e": {"Rh": -0.55, "Bi": 0.37}, "charges_of_unlike_sites_e": {"Bi1": 0.33, "Bi2": 0.39}, "mean_basin_volumes_Å3": {"Rh": 20.1, "Bi": 25.6}}, "structure": {"cell": {"a": 4.471, "c": 13.511}, "sites": [["Rh", "4f", "1/3", "2/3", 0.1468], ["Bi", "2b", 0, 0, 0.25], ["Bi", "4f", "1/3", "2/3", 0.5744]], "relaxed_in": "r²SCAN", "starting_structure": "a calculated one, made by putting other elements into a structure from the Materials Project or the Crystallography Open Database and relaxing it with the learned potential PET-OMat"}, "ground_state": {"method": "r²SCAN", "program": "our DFT code", "energy_above_hull_meV_per_atom": 99, "magnetic_order": "none"}, "notes_on_the_results": {"notes": ["The remaining notes are on the crystal's structure and ground state.", "Another structure of this formula, one from Alexandria in space group R-3c, lies 33 meV per atom below the crystal."]}, "run_times": {"this_property": ["Our DFT code, r²SCAN single point with Bader charges (10 atoms, 484 k-points): 15 s on 4 vCPUs (AMD EPYC)."]}}